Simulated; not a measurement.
{"step": "H2* → 2 H*", "covered_by": "Al*, 16 in the cell, or 15.8 a nm²", "face": "RhAl(110)", "about": "Part of a network of reactions for the thermal atomic layer deposition of RhAl on itself. The slab was cut from the crystal at rev-vdW-DF2's lattice (a = 2.990 Å), and is 6.4 Å thick, with its lowest 50% of atoms held and Al and Rh outermost. In rev-vdW-DF2 it had the lowest surface energy of 8 endings of 5 low-index faces that aren't polar, each in its smallest cell, at chemical potentials midway between those of the film's equilibria with its two neighbouring solids. In rev-vdW-DF2's tests of this slab with Cl, CO and an adatom, a finer k-mesh than the energies' moved an energy of adsorption by up to 0.04 eV (2.3%), a wider cell (where the site was the same) by 0.009 eV (0.5%), and more held layers by 0.06 eV (3.7%), where the percentages are of those energies' mean size.", "method": "Plane-wave PAW DFT in our DFT code. rev-vdW-DF2 made the structures and vibrations, from starts that learned potentials proposed, and r²SCAN+rVV10, optB88-vdW and RPBE are single points on those structures. optB88-vdW is close kin to rev-vdW-DF2, so their agreement shows little. RPBE has no dispersion, so it binds large fragments too weakly, to the slab and to each other. A star marks what is adsorbed. Energies are electronic, with no zero-point energy unless they say so. PET-MAD ran with D3 dispersion. The slab is Al32Rh32, with its lowest 32 atoms held, in a cell of 1.01 nm² by 25 Å, with a dipole correction. Its k-mesh is 2×2 shifted for structures and 3×3 for energies, which are extrapolated from a Gaussian smearing of 0.2 eV. Each energy had a search for lower electronic states. rev-vdW-DF2's also tested for a magnet, and the other methods have spin only where it found one. In a bond or a structure the slab's atoms are marked (s) and the layer's (l), and z is from the slab's highest atom under the layer alone. Atoms count as bonded within 1.22 times the sum of their covalent radii plus 0.1 Å, and hollows of different stacking aren't told apart. Wavenumbers are with the slab held still, so by the reduced mass the stretch of a bond to one of its atoms is too low, by up to about half where that atom is much the lighter. The layer is held still too, so the stretch of a heavy atom's bond to one of its light atoms can be several times too low. The layer serves as the surface. Its atoms stay near their places in the lowest arrangement found in which all touch the slab, and none of the slab's moves by over about 1.8 Å. Each energy is taken against that layer alone. Whatever the equation names is added to the whole layer. Whether such a layer would form, or last at a process's temperature, isn't tested here. Each reactant and product is at its lowest found, in a cell of its own with the whole layer. But H2* was sought by landing the free molecule, so a lower form may lie behind a barrier. A path may pass through such a form, and the values still count from the given one.", "the_layer_alone_in_rev-vdW-DF2": {"copies_by_their_bonds": {"Al to 1 Al and 1 Rh": 4, "Al to 1 Al and 2 Rh": 4, "Al to 2 Al and 1 Rh": 4, "Al to 2 Al": 2, "Al to 2 Al and 2 Rh": 2}, "contacts_of_bonding_length_between_copies": {"Al–Al": 48}}, "search": "The learned potential PET-MAD began 18 scans and 40 guesses with the bonds half made, and refined the lowest. DFT tried 3 of its lowest paths, and a lower one may exist. Moves between sites are taken to be faster than the step.", "known_errors": ["Against 15 barriers of small molecules on Ru, Rh, Ir and NiAl, derived from measurements (three are those of functionals that match molecular beams, one of them RPBE), the mean absolute error was 0.41 eV (46% of the mean size) in rev-vdW-DF2, 0.50 (55%) in r²SCAN+rVV10, 0.35 (39%) in optB88-vdW and 0.16 (18%) in RPBE. On average rev-vdW-DF2 put the 7 from the gas 0.56 eV (77%) too low, the 5 splittings on the surface 0.29 eV (31%) too low and the 3 recombinations 0.28 eV (22%) too high. In rev-vdW-DF2, 29 differences between them of over 0.2 eV (0.87 on average) were 58% off, and 86% had the right sign. So rev-vdW-DF2 missed our pass mark (0.2 eV and 25%, with differences under 50% off and 85% right in sign). RPBE met it. Trends between faces are barely tested. No measured case had a halogen, a precursor or a large ligand, or was on Mo or a silicide.", "That check is of clean faces. Among spectators only two values were checked, water's binding among O on Ru and CO's barrier to burning among O on Rh (with 0.44 of a layer, against the measured 0.5), and the mean absolute error was 0.18 eV (20% of the mean size) in rev-vdW-DF2, 0.33 (37%) in r²SCAN+rVV10, 0.18 (21%) in optB88-vdW and 0.27 (30%) in RPBE. These are too few for a pass.", "A lower arrangement may exist. A fragment that is no step's reactant has seldom had such a start.", "Of 161 random states and tops on covered faces, a search twice as long from another seed found one lower by over 0.1 eV for 29 (18%), by 1.12 eV at most, and only a higher one for 25. It found one for 1 of the 2 that had none.", "In 14 random cases with no spin in the narrower cells, VASP's r²SCAN+rVV10 gave the saddles' heights over their two ends within 0.008 eV of this program's on average (1.0% of their mean size), and 0.04 eV at worst."], "outcome": "The top is a saddle that was converged on DFT's forces, with a negative curvature along its mode. DFT relaxations from its two sides gave the structures before and after it. Those could stop at 0.05 eV/Å, so either may be a shelf and no true minimum.", "top_above_the_reactants_eV": {"covered": {"rev-vdW-DF2": 0.88, "r²SCAN+rVV10": 0.94, "optB88-vdW": 0.89, "RPBE": 0.99, "range": "0.11 eV, 12% of their mean size (0.06 eV without RPBE)"}, "clean": {"rev-vdW-DF2": 0.01, "r²SCAN+rVV10": 0.0, "optB88-vdW": 0.03, "RPBE": 0.02}}, "top_above_the_free_molecule_eV": {"covered": {"rev-vdW-DF2": 0.83, "r²SCAN+rVV10": 0.91, "optB88-vdW": 0.82, "RPBE": 1.01, "range": "0.19 eV, 21% of their mean size (0.09 eV without RPBE)", "signs": "agree"}, "clean": {"rev-vdW-DF2": -0.51, "r²SCAN+rVV10": -0.72, "optB88-vdW": -0.38, "RPBE": -0.28}}, "top_above_the_products_eV": {"covered": {"rev-vdW-DF2": 1.08, "r²SCAN+rVV10": 0.92, "optB88-vdW": 1.27, "RPBE": 1.16, "range": "0.35 eV, 32% of their mean size (0.35 eV without RPBE)"}, "clean": {"rev-vdW-DF2": 0.48, "r²SCAN+rVV10": 0.49, "optB88-vdW": 0.48, "RPBE": 0.45}}, "reaction_energy_eV": {"covered": {"rev-vdW-DF2": -0.2, "r²SCAN+rVV10": 0.03, "optB88-vdW": -0.38, "RPBE": -0.17, "range": "0.41 eV, 210% of their mean size (0.41 eV without RPBE)", "signs": "too near zero to tell"}, "clean": {"rev-vdW-DF2": -0.47, "r²SCAN+rVV10": -0.49, "optB88-vdW": -0.45, "RPBE": -0.43}}, "rise_of_the_top_from_the_clean_face_eV": {"rev-vdW-DF2": 1.34, "r²SCAN+rVV10": 1.62, "optB88-vdW": 1.21, "RPBE": 1.29, "range": "0.41 eV, 30% of their mean size (0.41 eV without RPBE)", "signs": "agree"}, "rates": {"about": "By transition-state theory, at kT/h over the highest in free energy of the top and the two sides, with no tunnelling, diffusion or count of equivalent paths. Where two fragments meet, a constant is per site, and is to be multiplied by both coverages. The adsorbate's atoms vibrate harmonically on a rigid slab, with imaginary modes and those under 50 cm⁻¹ raised to that, which understates the entropy of what is loosely bound. They leave out the layer's own vibrations and the entropy of its arrangements.", "°C": [200, 300, 400], "forward": {"rev-vdW-DF2_zero_point_change_to_the_top_eV": -0.03, "rev-vdW-DF2_prefactor_over_the_top_at_300_°C_per_s": "1.3e+10", "log10_rate_constant_per_s": {"rev-vdW-DF2": [1.2, 2.6, 3.6], "r²SCAN+rVV10": [0.6, 2.1, 3.2], "optB88-vdW": [1.1, 2.6, 3.6], "RPBE": [0.1, 1.7, 2.8], "range": [1.1, 0.9, 0.8], "range_without_RPBE": [0.6, 0.5, 0.4]}}, "backward": {"rev-vdW-DF2_zero_point_change_to_the_top_eV": -0.06, "rev-vdW-DF2_prefactor_over_the_top_at_300_°C_per_s": "6.2e+12", "log10_rate_constant_per_s": {"rev-vdW-DF2": [1.9, 3.8, 5.2], "r²SCAN+rVV10": [3.6, 5.3, 6.4], "optB88-vdW": [-0.2, 2.1, 3.7], "RPBE": [1.1, 3.1, 4.6], "range": [3.8, 3.2, 2.7], "range_without_RPBE": [3.8, 3.2, 2.7]}}, "from_the_gas": {"about": "Of an ideal gas that is trapped at every collision, and then either leaves or takes this step, on 15 sites a nm².", "collisions_per_site_and_s_at_10_Pa": [57000.0, 52000.0, 48000.0], "log10_chance_per_collision": {"rev-vdW-DF2": [-10.2, -8.7, -7.7], "r²SCAN+rVV10": [-11.0, -9.4, -8.2], "optB88-vdW": [-10.2, -8.7, -7.6], "RPBE": [-12.1, -10.3, -9.0], "range": [1.9, 1.6, 1.4], "range_without_RPBE": [0.8, 0.7, 0.6]}}}, "in_rev-vdW-DF2": {"apart": {"H2*": "no bond to the slab", "H*": "H to 1 Al"}, "along_the_path": {"before": {"eV_against_the_top_on_the_structures_mesh": -0.91, "parting_H1–H2_Å": 0.75, "bonded": "no bond to the slab"}, "top": {"eV_against_the_top_on_the_structures_mesh": 0.0, "parting_H1–H2_Å": 1.1, "bonded": "H to 1 Al; H to 2 Al"}, "after": {"eV_against_the_top_on_the_structures_mesh": -0.88, "parting_H1–H2_Å": 2.51, "bonded": "H to 1 Al; H to 2 Al"}}, "at_the_top": {"bonds_to_the_slab_Å": {"H1–Al(l)": [1.73], "H2–Al(l)": [1.86, 2.02]}, "bader_charge_e": -0.83, "bader_charges_e": {"H1": -0.44, "H2": -0.4}, "work_function_eV": {"the_layer_alone": 4.21, "with_it": 4.31}, "wavenumbers_cm-1": "1224i 337 577 753 1132 1458", "structure_Å": "H1 0.00 0.00 4.52; H2 0.38 -0.74 3.78; Al(l) -0.45 0.74 3.02; Al(l) 0.52 -1.58 1.96"}}, "notes": ["H2* is bound differently on the clean face (H to 1 Rh (×2)), so the two faces' values are of unlike states."], "doubts": ["Some of these results are doubtful; see the notes after them."], "notes_on_the_results": {"doubts": ["On PET-MAD 6 of 40 starts of H2* on the clean face broke up, so it may split as it lands. Its state is only the lowest that stayed whole.", "H* moves an atom of the slab or the layer by 0.92 Å, so it doesn't simply lie on the face as that was cut.", "The top moves distant atoms of the slab or the layer by up to 0.65 Å, so its energy may include a change of the face itself."]}, "run_times": ["a search for a fragment's layers with the learned potential PET-MAD (84 atoms): 952 s on 16 vCPUs (AMD EPYC).", "anneals by molecular dynamics, and relaxations with a learned potential, and not DFT (80 atoms): 127 s on one shared H100.", "relaxations with a learned potential, and not DFT (80 atoms): 1 s on one shared H100.", "rev-vdW-DF2 relaxation of a slab in our DFT code, 3 runs (80 atoms): 39 to 60 s each on 16 vCPUs (AMD EPYC, Intel Xeon).", "rev-vdW-DF2 single point on a slab in our DFT code, with a search for lower electronic states, 4 runs (80 to 82 atoms): 18 to 218 s each on 16 vCPUs (AMD EPYC).", "a search for a fragment's poses with the learned potential PET-MAD (82 atoms): 108 s on 16 vCPUs (Intel Xeon).", "a search for a step's saddles with the learned potential PET-MAD (82 atoms): 1,009 s on 16 vCPUs (Intel Xeon).", "rev-vdW-DF2 search for a saddle and its ends in our DFT code, with the learned potential PET-MAD choosing the steps (82 atoms): 905 s on 16 vCPUs (Intel Xeon).", "r²SCAN+rVV10 single point on a slab in our DFT code, with a search for lower electronic states, 2 runs (80 to 82 atoms): 91 to 137 s each on 16 vCPUs (AMD EPYC, Intel Xeon).", "optB88-vdW single point on a slab in our DFT code, with a search for lower electronic states, 2 runs (80 to 82 atoms): 45 to 53 s each on 16 vCPUs (Intel Xeon).", "RPBE single point on a slab in our DFT code, with a search for lower electronic states, 2 runs (80 to 82 atoms): 25 to 141 s each on 16 vCPUs (AMD EPYC, Intel Xeon).", "rev-vdW-DF2 force constants of an adsorbate by finite differences in our DFT code (82 atoms): 370 s on 16 vCPUs (Intel Xeon)."]}